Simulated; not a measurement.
{"formula": "Sc6Au2ON", "space_group": "Fm-3m", "property": "orbital make-up of the electronic states", "method": {"name": "r²SCAN, with Löwdin's projections of the states", "program": "our DFT code", "known_error": "In our tests on 61 crystals, our DFT code and VASP agreed within 0.05 eV on a centre and 1 point on a share nine times in ten, but another choice of orbitals often changes a share by 10 to 60% of itself, and typically moves a centre by 0.1 eV, or by 0.3 for an early metal's d and 0.7 for a metal's p."}, "notes": ["Our DFT code projects the states on free atoms' orbitals, made orthogonal by Löwdin's method, and our own script averages over energy, so counts and shares are approximate.", "A shell's centre is the mean energy of the middle 80% of its filled states, over all its element's atoms, and its marks are the means around their 10% and 90% points. Its count includes its share of the bonds, so a formally empty shell has one too.", "What a shell has below the lowest energy that is counted, as in the 2s bands of N, O and F, is left out, so its count can be short.", "Energies are from the Fermi level, and states are counted down to −12 eV. A shell may have gaps between its marks, so its centre is a mean and needn't be a level. Weight in a distant band can pull a mark far out, and the centre too.", "Densities of states are of both spins, and are converged to about 5%, except beside narrow peaks and in dips. Those at the Fermi level are averaged over about 0.1 eV, so beside a steep edge they take in its tail.", "The rest of the states lies in shells that aren't named, such as most elements' outer s, or in no orbital, as between the atoms. Most metals' empty p shells aren't projected on, so their neighbours' counts and shares take in part of that weight.", "The d shell of Sc is wide enough to take in part of the neighbours' states, so its weight in the filled states and at the Fermi level can be too high.", "These states are calculated without spin–orbit coupling, which would split Au 5d."], "values": {"filled_shells": {"Sc 3d": {"electrons_per_atom": 1.8, "centre_eV": -1.89, "lower_mark_eV": -5.7, "upper_mark_eV": -0.1}, "Au 5d": {"electrons_per_atom": 9.5, "centre_eV": -4.5, "lower_mark_eV": -4.9, "upper_mark_eV": -4.0}, "O 2p": {"electrons_per_atom": 5.0, "centre_eV": -6.78, "lower_mark_eV": -7.0, "upper_mark_eV": -5.1}, "N 2p": {"electrons_per_atom": 4.2, "centre_eV": -4.42, "lower_mark_eV": -5.4, "upper_mark_eV": -3.9}}, "states_at_the_fermi_level_per_eV_per_atom": 0.91, "mean_states_per_eV_per_atom_in_ranges_from_the_fermi_level": {"−1.5 to 0 eV": 0.65, "−0.3 to 0 eV": 1.48, "0 to 0.3 eV": 0.47, "0 to 1.5 eV": 0.54}, "shares_at_the_fermi_level_percent": {"Sc 3d": 73, "Au 5d": 3, "the rest": 24}, "states_at_the_fermi_level_per_eV_per_atom_of_its_element": {"Sc 3d": 1.11, "Au 5d": 0.12, "O 2p": 0.009, "N 2p": 0.013}}, "structure": {"cell": {"a": 8.735}, "sites": [["Sc", "24e", 0.2521, 0, 0], ["Au", "8c", 0.25, 0.25, 0.25], ["O", "4a", 0, 0, 0], ["N", "4b", 0.5, 0.5, 0.5]], "relaxed_in": "r²SCAN", "starting_structure": "a calculated one from the Alexandria database"}, "ground_state": {"method": "r²SCAN", "program": "our DFT code", "energy_above_hull_meV_per_atom": 32, "magnetic_order": "none"}, "notes_on_the_results": {"notes": ["Within 1.5 eV of the Fermi level the density of states, per eV and atom and averaged over about 0.1 eV, is highest (1.83) at −0.10 eV. It stays above half of that from −0.23 to −0.03 eV. Within 1.5 eV of the Fermi level it is lowest (0.28) at +0.35 eV."]}, "run_times": {"this_property": ["Our DFT code, r²SCAN single point with density of states (10 atoms, 7×7×7 k-mesh, 13×13×13 k-mesh for the density of states): 23 s on 4 vCPUs (AMD EPYC)."]}}